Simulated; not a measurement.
{"formula": "NaDySeS", "space_group": "R3m", "property": "effective masses", "method": {"name": "r²SCAN without spin–orbit coupling or phonons, as the bare bands' conductivity masses, averaged over each edge's carriers at 300 K", "program": "Our DFT code and BoltzTraP2 26.3.1", "known_error": "We have no test with 4f electrons in the core, and in our tests against HSE06 with spin–orbit coupling, r²SCAN's mean masses were 8% off for the electrons of 12 semiconductors and 13% off for the holes of nine, which were mostly too light."}, "notes": ["A carrier's mass is the harmonic mean over directions.", "The distance to the next band is the least at one k-point, among the states within 0.1 eV of the edge.", "Real 4f levels, which are left out, can lie within the gap, and then take the place of a band edge.", "Spin–orbit coupling splits a degenerate valence top, and can make the holes' density-of-states mass lighter.", "Coordinates of k are in the reciprocal axes of the conventional cell.", "The remaining notes are on the crystal's structure and ground state.", "Dy is calculated as trivalent, with its 4f electrons held in the core, so their moment and levels are left out. Its PAW file is pslibrary's, regenerated with an added f projector that was set by agreement with VASP.", "The gap in r²SCAN is usually too narrow, but the 4f levels that are left out, above all Pr's and Tb's, can really lie inside a wide gap, and make the real one narrower still."], "values": {"electron_mass_mₑ": 0.53, "electron_masses_by_direction_mₑ": {"in the ab plane": 0.47, "along c": 0.71}, "electron_density_of_states_mass_mₑ": 1.4, "effective_density_of_conduction_states_at_300_K_per_cm3": 4.1e+19, "conduction_bottom_at": "zone-boundary point k = (0, 0.5, 1)", "distance_to_the_next_conduction_band_eV": 2.46, "hole_mass_mₑ": 0.84, "hole_masses_by_direction_mₑ": {"in the ab plane": 0.6, "along c": 4.3}, "hole_density_of_states_mass_mₑ": 1.7, "effective_density_of_valence_states_at_300_K_per_cm3": 5.6e+19, "valence_top_at": "Γ", "distance_to_the_next_valence_band_eV": 0.0}, "structure": {"cell": {"a": 4.044, "c": 20.324}, "sites": [["Na", "3a", 0, 0, 0], ["Dy", "3a", 0, 0, 0.4942], ["Se", "3a", 0, 0, 0.2416], ["S", "3a", 0, 0, 0.7554]], "relaxed_in": "r²SCAN", "starting_structure": "a calculated one from the Alexandria database"}, "ground_state": {"method": "r²SCAN", "program": "our DFT code", "energy_above_hull_meV_per_atom": 5, "magnetic_order_without_4f_moments": "none"}, "notes_on_the_results": {"notes": ["Two bands meet at the valence top, to within 5 meV."]}, "run_times": {"this_property": ["Our DFT code, r²SCAN single point with band energies, 6 runs (4 atoms, 108 k-points): from 13 s (bands at 58 k-points) to 22 s (bands at 320 k-points) on 4 vCPUs (Intel Xeon), summing to 1.9 min.", "BoltzTraP2, band interpolation and Boltzmann transport (4 atoms, 4 bands, 757 irreducible k-points): 43 s on 4 vCPUs (AMD EPYC).", "Together these used 11 vCPU-minutes."]}}